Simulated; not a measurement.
{"formula": "Bi4Ti3O12", "space_group": "Pc", "property": "point defect", "of": {"defect": "Ti vacancy", "site": ["Ti", "2a", 0.5814, 0.2524, 0.3573]}, "method": {"name": "r²SCAN supercell at one k-point, searched from several starting structures in PBEsol, corrected for its size, and set against HSE06's band edges", "program": "VASP 6.6.1, with our DFT code for the band edges and the permittivity, and pydefect 0.10.1 for the correction", "known_error": "This sort of defect wasn't checked systematically, but donors' levels deeper than 0.1 eV were 0.4 eV from measured ones on average, and anion vacancies' 0.6 eV; formation energies were 0.5 eV off for Schottky and Frenkel pairs, nearly all in halides, and a like calculation of neutral oxygen vacancies was 0.8 eV off."}, "notes": ["At a charge of −2 or above, the vacancy's holes can bond the anions around it in many ways. So further starting structures brought those anions together, or moved one towards the empty site. The most promising new structures, if any, were also relaxed in r²SCAN, and count where it finds them clearly lower. A still lower one isn't ruled out.", "Each charge's spin was chosen at a k-point that splits degenerate levels, and in PBEsol unless another came close there, so a higher one may be the true one. Only the nearest neighbours are listed, so longer bonds may be left out. In such a compound of Bi and Ti, HSE06's gap may be too wide as well as too narrow, and the levels' depths err with it. The edges' error also passes into the formation energies of charged states, and of those with a shallow or localised carrier.", "The remaining notes are on the crystal's structure and ground state.", "With spin–orbit coupling a gap in r²SCAN is usually too narrow, so it needn't be nearer the real one than the gap without."], "caution": "Some of these results are doubtful; see the notes after them.", "values": {"host_band_gap_eV": 3.83, "stable_charges": null, "transition_levels": [{"charges": "-3/-4", "above_valence_band_eV": null, "below_conduction_band_eV": null}], "formation_energy_with_fermi_level_at_valence_band_top_eV": {"+2": 3.41, "+1": 3.99, "0": 4.62, "-3": null, "-4": 9.31}, "formation_energy_with_fermi_level_in_mid_gap_eV": 1.65, "growth_for_these_energies": {"favours_the_defect": "most", "chemical_potentials_from_elements_at_0_K_eV": {"Ti": -7.99}, "in_equilibrium_with": ["O₂ gas at 1000 K and 1 bar", "solid Bi₁₂TiO₂₀ from the Materials Project"]}, "opposite_growth": {"chemical_potentials_from_elements_at_0_K_eV": {"Ti": -5.52}, "in_equilibrium_with": ["elemental Bi", "solid Bi₂Ti₄O₁₁ from the Materials Project"], "adds_to_formation_energy_eV": 2.48}}, "structure": {"cell": {"a": 16.789, "b": 5.41, "c": 5.464, "beta": 99.33}, "sites": [["Bi", "2a", 0, 0.227, 0], ["Bi", "2a", 0.154, 0.2712, 0.5815], ["Bi", "2a", 0.4459, 0.2464, 0.7437], ["Bi", "2a", 0.7114, 0.25, 0.8803], ["Ti", "2a", 0.3225, 0.2508, 0.2317], ["Ti", "2a", 0.5814, 0.2524, 0.3573], ["Ti", "2a", 0.8346, 0.252, 0.49], ["O", "2a", 0.0782, 0.4896, 0.8176], ["O", "2a", 0.0784, 0.01, 0.3177], ["O", "2a", 0.2183, 0.3041, 0.1861], ["O", "2a", 0.3347, 0.0352, 0.5378], ["O", "2a", 0.3584, 0.4838, 1.0006], ["O", "2a", 0.4656, 0.1856, 0.348], ["O", "2a", 0.5661, 0.4633, 0.6677], ["O", "2a", 0.6004, 0.0267, 0.1244], ["O", "2a", 0.6983, 0.3229, 0.4671], ["O", "2a", 0.8001, 0.0282, 0.2177], ["O", "2a", 0.8276, 0.4515, 0.8026], ["O", "2a", 0.9397, 0.191, 0.5527]], "relaxed_in": "r²SCAN", "starting_structure": "a calculated one from the Materials Project"}, "ground_state": {"method": "r²SCAN", "program": "our DFT code", "energy_above_hull_meV_per_atom": 0, "magnetic_order": "none"}, "notes_on_the_results": {"notes": ["Charges from +2 to −4 were calculated, in a supercell of 152 atoms whose images lie 10.9 Å apart. There, at one mean-value k-point, away from Γ, VASP relaxed 61 defect structures with PBEsol, and then, with r²SCAN, the best at each charge that the defect held. A relaxation stops, often at its first step in the second functional, once it is predicted to gain under 4 meV more in the first or 8 meV in the second, and that gain is counted. One that runs out of steps may have up to 50 meV left. The size correction (after Kumagai and Oba) uses a static permittivity of 51 to 102 by axis. Of three sites it is on the one that is lowest at a charge of −4, by 0.24 and 0.47 eV in PBEsol. Its other charges were started only there, and on another site its levels may differ.", "Aligned by the mean electrostatic potential, HSE06's valence-band top lies 0.55 eV below r²SCAN's, and its conduction-band bottom 0.50 eV above r²SCAN's, whose gap is 2.77 eV with the supercell's settings. These values leave out spin–orbit coupling, which narrows the ground state's gap by 0.13 eV. Unless it is said below, a deep level stays put while those edges move, so its depth changes by that edge's shift.", "The level (−3/−4) isn't settled: at a charge of −3, the search for a trapped hole found only one that has at most a quarter of its orbital on any one atom, and whose depth this method can't give. Such a carrier can still be a small polaron that one atom shares with its neighbours. By r²SCAN or r²SCAN+rVV10, with the self-interaction taken out, most that we examined had over two thirds of their orbital on seven atoms. Whatever that state's energy, the charges −2 and −4 cross 0.95 eV above the valence-band top and 2.88 eV below the conduction-band bottom.", "At a charge of −4, its 6 nearest O (at first 1.83 to 2.09 Å away) move about 0.2 Å outwards. At a charge of 0, with two unpaired electrons and 85% of the atoms' spin on two O, one O atom nearby moves 1.0 Å towards the site, and then has 1 O at 1.24 Å, while one other O atom moves 0.6 Å towards the site. At a charge of +1, with one unpaired electron and 84% of the atoms' spin on three O, one O atom nearby moves 1.7 Å, into the empty site, and then has 2 O at 1.33 to 1.39 Å. At a charge of +2, one O atom nearby moves 1.7 Å, into the empty site, and then has 2 O at 1.40 to 1.44 Å.", "At a charge of −2 it or the atoms near it can rearrange, but the best such structure that was found misses being stable by 0.44 eV where it comes nearest: one O atom nearby moves 1.4 Å, and then has 1 O at 1.47 Å.", "The following capture's numbers are only for information, and aren't settled, since the energy of one of its two charges isn't. At a charge of 0 the defect can capture an electron from the conduction-band bottom, which frees 2.57 eV. The atoms then move, by 4.8 amu^½ Å in mass-weighted distance, and give 1.02 eV to phonons, so the emission peaks at 1.55 eV. Of that relaxation, 0.20 eV is the correction for the cell's size, mostly for the ions' polarisation beyond it. The motion and its forces are only those within the cell. By the forces that set off that motion, the phonons' mean energy is 96 meV, and so the Huang–Rhys factor is 11. That makes the band 0.74 eV wide at half its height in the cold, and 0.76 eV at 300 K. The two states' parabolas cross 0.59 eV up, which is the classical barrier to capture without light. Any error in HSE06's gap passes into these energies. This capture is at the level (0/−1), 1.26 eV above the valence-band top and 2.57 eV below the conduction-band bottom. That isn't among the levels above, since the state at a charge of −1 misses being stable by 0.09 eV where it comes nearest. In that state, with one unpaired electron and 86% of the atoms' spin on two O, one O atom nearby moves 1.3 Å, and then has 1 O at 1.33 Å.", "These further numbers aren't settled. By r²SCAN's own states, at +2, +1, 0, −1, −2 and −4, (0/−4) lies 1.17 eV above the valence-band top. At a charge of −3 the search for a trapped hole found one that is bound by 0.69 eV, but only 20% of it lies on its leading atom. The distortion that traps the hole costs 0.77 eV, so that its light would peak at 2.38 eV.", "With the Fermi level at the valence-band top, Bi on Ti's site and a distant vacancy of Bi together cost 1.3 eV less, so there this vacancy may turn into such a pair. A separate search, for the crystal's neutral vacancies, which our DFT code relaxed from a learned potential's guesses, found this defect lower, with a formation energy at the valence-band top of 4.03 eV at a charge of 0, though perhaps on another site. So a stable charge or a level may be missing or wrong here. Whether a charge more positive than −3 is stable isn't known, since that turns on an energy that this method can't give.", "These numbers aren't settled, and are only for information. The charges that came out stable are +2, +1, 0 and −4. With the Fermi level at the valence-band top, the formation energy came out at 5.88 eV at a charge of −1, 7.40 eV at −2 and 9.19 eV or less at −3. A bound isn't a run's energy, but that of the next charge with a weakly bound carrier added. Counted from the valence-band top, the runs put the level (+2/+1) at 0.58 eV, the level (+1/0) at 0.63 eV and the level (0/−4) at 1.17 eV.", "O₂ is taken as no richer than at 1000 K and 1 bar, and all else is at 0 K. With the Fermi level less than 1.50 eV below the conduction-band bottom its energy is below zero, so it would form until it had pushed the Fermi level back.", "The remaining notes are on the crystal's structure and ground state.", "The ground state's band edges weren't searched for again with spin–orbit coupling, so its gap with that may be too wide.", "Without spin–orbit coupling, a wide gap in r²SCAN of an oxide of Bi is typically within about 10% of the measured edge of absorption."]}, "run_times": {"this_property": ["Our DFT code, r²SCAN single point (38 atoms, 24 k-points): 41 s on 4 vCPUs (AMD EPYC).", "Our DFT code, HSE06 single point with band energies (38 atoms, 30 k-points, bands at 4 k-points): 5.2 min on 32 vCPUs (AMD EPYC).", "Our DFT code, r²SCAN single point with band energies (38 atoms, 50 k-points, bands at 4 k-points): 23 s on 16 vCPUs (AMD EPYC).", "Our DFT code, r²SCAN DFPT Γ-point phonons, permittivity and Born charges with their ground state (38 atoms, 40 k-points, further k-points of its own for the field's response): 6.8 min on 16 vCPUs (AMD EPYC).", "Our DFT code, r²SCAN DFPT Γ-point phonons with their ground state (38 atoms, 120 k-points): 25 min on 16 vCPUs (AMD EPYC).", "pydefect, finite-size charge corrections, 62 runs: 2 to 18 s each on 4 vCPUs, summing to 3.8 min.", "Its runs, timed or not, include those on the perfect crystal, and any on an element, but not those behind its hull of competing phases."]}}